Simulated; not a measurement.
{"formula": "TlReF6", "space_group": "C2/m", "property": "refractive index and optical absorption", "method": {"name": "r²SCAN by independent particles, moved to HSE06's gap, without excitons, local fields, phonons or spin–orbit coupling", "program": "dft", "known_error": "We have no test on magnets, and in our tests on 54 other crystals with direct gaps over 1.2 eV, it missed the refractive index measured below the gap by 3% on average."}, "notes": ["Spin–orbit coupling, which is left out, may change the gap and this spectrum.", "The onsets share the error of HSE06's gap. In our one test on a magnet of a 4d or 5d metal HSE06's gap was about 2 eV wider than the measured one, and in 44 magnetic insulators of 3d metals it missed by 0.7 eV on average.", "Coordinates of k are in the reciprocal axes of the conventional cell.", "The remaining notes are on the crystal's structure and ground state.", "The magnetic orders were compared without spin–orbit coupling, which is strong on Re, and can change which is lowest.", "r²SCAN can choose the wrong magnetic order, or give one to a crystal that really has none."], "caution": "Some of these results are doubtful; see the notes after them.", "structure": {"cell": {"a": 6.882, "b": 7.875, "c": 4.98, "beta": 100.95}, "sites": [["Tl", "2a", 0, 0, 0], ["Re", "2d", 0, 0.5, 0.5], ["F", "4i", 0.236, 0, 0.5793], ["F", "8j", 0.0892, 0.3327, 0.7626]], "relaxed_in": "r²SCAN", "starting_structure": "a calculated one, made by putting other elements into a structure from the Materials Project or the Crystallography Open Database and relaxing it with the learned potential PET-OMat"}, "values": {"refractive_index_at_long_wavelengths": 1.71, "electronic_permittivity": 2.93, "refractive_index_at_589_nm": 1.38, "refractive_index_at_589_nm_by_polarisation": {"at 4° from a": 1.05, "along b": 1.41, "nearly perpendicular to the ab plane": 1.67}, "birefringence_at_long_wavelengths": 0.067, "birefringence_at_589_nm": 0.618, "abbe_number": null, "onset_of_direct_absorption_at_1_per_μm_eV": 1.9, "onset_above_band_gap_eV": 0.07, "onset_of_direct_absorption_at_10_per_μm_eV": 2.0, "direct_absorption_at_589_nm_per_μm": 13, "efficiency_of_an_ideal_solar_cell_0.5_μm_thick_by_direct_absorption_percent": 8.7}, "ground_state": {"method": "r²SCAN", "program": "dft", "energy_above_hull_meV_per_atom": 0, "magnetic_order": "ferromagnetic", "kind_of_order_is_decided_in_this_method": false}, "notes_on_the_results": {"notes": ["Every transition is moved up by 1.45 eV, which makes the least direct gap 1.90 eV, as in HSE06. The band gap in HSE06 is 1.83 eV, and without phonons nothing is absorbed between the two.", "The transition across r²SCAN's least direct gap, at a point near k = (0.43, 0, −0.48), is forbidden or nearly so: its Kane energy 2|p|²/m is under 0.01 eV. No transition at that point up to 3.0 eV higher has a mean Kane energy of 1 eV. But absorption is strong just above that gap, so the transition across the least direct gap doesn't describe the edge.", "The polarisations' onsets lie close together: their spread, from where one reaches 1 per μm to where all do, is 0.04 eV.", "Up to 9 eV, the mean ε₂, smoothed by 0.1 eV, has 7 peaks, of which the lowest in energy and the most prominent are 1.4 at 2.0 eV, 1.8 at 6.9 eV, 3.3 at 7.6 eV and 3.2 at 8.3 eV.", "Light of 589 nm lies above the direct gap, so the index there is the real part of a complex one, which we haven't tested and which can change fast with the wavelength. The mean index doesn't rise from 656 nm to 486, where it is 2.00 and 1.65, so it has no Abbe number.", "Sunlight (AM1.5G) offers 18.7 mA/cm² above the band gap of 1.83 eV, of which a film 500 nm thick on a mirror, with no reflection at its front, absorbs 6.2 by direct transitions. With only the radiative loss of a perfect absorber with that gap, a film's efficiency would be 8.7%. That is as uncertain as the absorption near the edge.", "The shift exceeds the gap that it corrects, so the strength of the absorption near the edge is uncertain. Where that absorption is strong, the index is uncertain too, even at long wavelengths. In a magnet one shift for all transitions is crude, and those within an ion's own shell, which colour many such crystals, are missing. With Tl, spin–orbit coupling could lower the edge by anything from almost nothing to about 1.2 eV, and no value from this spectrum is corrected for that. If p, d or f levels of Tl and Re form a band edge, spin–orbit coupling mixes them, which can brighten a weak or forbidden transition, though not one that parity forbids.", "The remaining notes are on the crystal's structure and ground state.", "The crystal's relaxation began in space group R-3m with 8 atoms in the primitive cell, and didn't keep that symmetry.", "The magnetic order is undecided, since the lowest states are too close to rank with confidence.", "The gap depends on the order: in r²SCAN and on the same k-points, another state, with opposed spins and no net moment, has a gap that is 0.11 eV wider.", "Without a U, the gap in r²SCAN of a compound with moments on an open d shell can be several times too narrow."]}, "run_times": {"this_property": ["HSE06 single point with band energies (8 atoms, 54 k-points, bands at 7 k-points, spin-polarised): 20 s on 16 vCPUs (AMD EPYC).", "r²SCAN single point with independent-particle optics (8 atoms, 288 k-points, 69 bands, k·p interpolation between the k-points, spin-polarised): 31 s on 16 vCPUs (AMD EPYC).", "r²SCAN single point with independent-particle optics (8 atoms, 288 k-points, 1 k-point for the optics, 16 empty bands, spin-polarised): 22 s on 16 vCPUs (AMD EPYC).", "Together these used 19 vCPU-minutes."]}}